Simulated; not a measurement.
{"formula": "PdSbSe4", "space_group": "C2/m", "property": "one free layer's structure and bands, and the energy to peel it off the crystal", "method": {"name": "r²SCAN+rVV10", "program": "dft", "known_error": "In our tests its exfoliation energies lay within the wide scatter of measurements for three crystals and 35% under the one measurement for a fourth, and of gapless layers only graphene has been compared, whose work function it put 0.3 eV too low."}, "notes": ["The layer's values leave out spin–orbit coupling.", "The shortest contact between the crystal's layers is Se–Se.", "The layer was relaxed with about 14 Å of vacuum between its images, keeping its symmetry, and wasn't tested for distortions or unstable vibrations. Its cell is converged to about 0.3% by its stress, with any steps made between relaxations in fixed cells.", "The space group and the ground state are the bulk crystal's, as are the sizes of the errors in the later notes, though their warnings about the method hold for the layer too."], "caution": "Some of these results are doubtful; see the notes after them.", "structure": {"free_layer": {"layer_group_in_its_standard_setting": "p2/m11", "cell": {"a": 3.743, "b": 6.337, "gamma": 90.0}, "columns": ["element", "x", "y", "height_Å"], "atoms": [["Pd", 0.0, 0.0, 0.0], ["Sb", 0.5, 0.5, 0.0], ["Se", 0.0, 0.31, -1.564], ["Se", 0.5, 0.8557, -1.469], ["Se", 0.5, 0.1443, 1.469], ["Se", 0.0, 0.69, 1.564]], "relaxed_in": "r²SCAN+rVV10"}, "bulk_crystal": {"cell": {"a": 11.895, "b": 3.764, "c": 6.441, "beta": 100.46}, "sites": [["Pd", "2a", 0, 0, 0], ["Sb", "2d", 0, 0.5, 0.5], ["Se", "4i", 0.1333, 0, 0.3523], ["Se", "4i", 0.3761, 0, 0.1004]], "relaxed_in": "r²SCAN+rVV10", "starting_structure": "a calculated one from the Alexandria database"}}, "values": {"exfoliation_energy_meV_per_Å2": 21.4, "exfoliation_energy_meV_per_atom": 86, "exfoliation_energy_from_a_better_stacking_meV_per_Å2": 23.6, "layer_band_gap_eV": 0.0, "layer_states_at_fermi_level_per_eV_per_atom": 0.45, "layer_work_function_eV": 5.09, "layer_magnetic_order": "none", "layer_thickness_between_outermost_nuclei_Å": 3.13, "layer_strain_when_freed_percent": {"least": -1.6, "greatest": -0.6}, "layer_spacing_in_the_crystal_Å": 5.85, "shortest_contact_between_layers_Å": 3.56}, "ground_state": {"method": "r²SCAN+rVV10", "program": "dft", "energy_above_hull_meV_per_atom": 48, "magnetic_order": "none"}, "notes_on_the_results": {"notes": ["By an estimate from runs of rigid layers, the crystal would gain 2.2 meV/Å² by sliding its layers to another stacking."]}, "run_times": {"this_property": ["r²SCAN+rVV10 single point, 10 runs (6 atoms): from 15 s (135 k-points, spin-polarised, cell with vacuum) to 36 s (1,620 k-points) on 16 vCPUs (AMD EPYC), summing to 4.6 min.", "r²SCAN+rVV10 single point, 2 runs (6 atoms, 135 k-points, cell with vacuum): 20 to 22 s each on 4 vCPUs (AMD EPYC).", "r²SCAN+rVV10 relaxation in a fixed cell, 4 runs (6 atoms, 135 k-points, cell with vacuum): from 11 s to 13 s (both of those: 5 steps) on 16 vCPUs (AMD EPYC), summing to 47 s.", "r²SCAN+rVV10 single point with band energies (6 atoms, 135 k-points, bands at 168 k-points, cell with vacuum): 15 s on 16 vCPUs (AMD EPYC).", "Together these used 92 vCPU-minutes."]}}